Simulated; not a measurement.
{"subject": "a clean grain boundary", "material": "Al (fcc)", "boundary": "Σ9 (110) twist boundary", "method": "Plane-wave PAW DFT in our DFT code, at 0 K, without vibrations or spin–orbit coupling. The cell is a periodic bicrystal of 188 atoms, with two equivalent boundaries about 15 Å apart. r²SCAN relaxed its atoms (to 0.01 eV/Å, from a shaken start in place of the program's test for saddles) and its third vector, with the other two held at r²SCAN's bulk lattice. The boundary's energy is the bicrystal's excess over the perfect crystal, on the same k-points in the plane. The work of separation is the energy to part one boundary into two faces in the same repeat, so it has no plastic work and no larger reconstruction. The faces are as the cut leaves them, and may keep part of the boundary. r²SCAN relaxed the faces on a coarser mesh, and their energy is on the bicrystal's. The values in PBEsol and RPBE are single points on r²SCAN's structures, scaled evenly to each method's own bulk volume. The bicrystal's mesh has 48 k-points, a Gaussian smearing of 0.15 eV is extrapolated to none, and the smooth cutoff's middle is 450 eV in r²SCAN, 450 eV in PBEsol and 450 eV in RPBE. The search for lower electronic states was on for these energies.", "search": "Potentials only proposed the structures. 3,943 trials, many with annealing, varied the grains' slide and the boundary's number of atoms, in one coincidence cell alone. Most ran on the learned potential NEP89, and the learned potential PET-MAD ranked the best. The first two searches, which were independent, ended on the same energy. r²SCAN relaxed 4 candidates, and this is the lowest that ended soundly, or the simplest within 0.003 J/m² plus 0.7% of it. The cut is the weakest that the potential found among 119 flat and wavy ones, with the two weakest compared in r²SCAN.", "lab_check": "This sort missed its lab check, of clean boundaries in metals. The median of three of our higher-energy boundaries stood for a polycrystal. The energies were measured hot, and ours are at 0 K. Works of separation are unchecked.", "our_tests": "These are of samples from all our crystals. Of 62 boundaries searched again, about three times as long and from other seeds, 4 fell by 3 to 5% in energy and no other by over 1%. In 30, grains 1.7 times as thick changed the energy by 1.3% on average (at most 6.5%), and the excess volume by 0.03 Å (10% of its mean). Relaxing 13 again, with no symmetry and the program's own tolerances and test for saddles, left 12 within 0.5%, while one grain of the other transformed. On six, VASP's r²SCAN was within 3% of our DFT code's in the work of separation, and in the energy within 4%, or 0.003 J/m² for a twin of 0.02.", "geometry": {"disorientation_deg": 38.9, "lower_grain's_directions": {"x": "[1-14]", "y": "[2-2-1]"}, "r²SCAN_lattice_constants_A": [3.995, 3.995, 3.995], "in_series": ["twist on (110), at 38.9° (the twist angle)"]}, "boundary_energy_J_m2": {"r²SCAN": 0.738, "PBEsol": 0.634, "RPBE": 0.56}, "r²SCAN_plain_faces": {"about": "r²SCAN relaxed the perfect crystal's slab, 14 Å thick or more and in its smallest repeat, at the flat cut on this plane that the potential found weakest. Where the grains' planes differ, it's the mean of their two slabs. The work to those faces is the work of that cleaving less the boundary's energy.", "work_of_cleaving_the_perfect_crystal_J_m2": 2.2, "work_of_separation_to_those_faces_J_m2": 1.47}, "r²SCAN_form": {"about": "A bond joins atoms within 3.41 Å. An atom is disturbed if its nearest shells, of twelve or more atoms, lie, as a root mean square, over a tenth of the shortest bond from their places in either grain. A hole's radius is the distance from its middle to the nearest nucleus. Counts are for one boundary.", "excess_volume_A3_per_A2": 0.43, "repeat_in_coincidence_cells": 1, "repeat's_area_A2": 101.6, "the_boundary's_plane_is": "no mirror or glide plane", "disturbed_atoms_per_nm2": 29.5, "net_bonds_missing_per_nm2": 17.7, "bonds_cut_in_separation_per_nm2": 39.4, "shortest_distances_A": {"bicrystal": {"Al–Al": 2.57}, "bulk": {"Al–Al": 2.82}}, "roomiest_hole's_radius_A": {"bicrystal": 2.24, "bulk": 2.0}}, "r²SCAN_sites": {"about": "The 12 most disturbed of the boundary's unlike sites, and then the bulk's.", "columns": ["element", "height_over_the_boundary_A", "in_each_repeat", "bonds", "shortest_bond_A", "mean_bond_A", "voronoi_volume_A3"], "rows": [["Al", 0.0, 4, 10, 2.57, 2.76, 16.1], ["Al", 0.81, 2, 13, 2.86, 3.04, 19.5], ["Al", 1.07, 4, 11, 2.78, 2.92, 18.9], ["Al", 1.23, 4, 10, 2.64, 2.84, 18.0], ["Al", 1.4, 4, 11, 2.57, 2.8, 15.9], ["Al", 1.25, 4, 11, 2.67, 2.82, 16.7], ["Al", 2.56, 4, 11, 2.69, 2.85, 17.3], ["Al", 2.62, 4, 11, 2.72, 2.83, 16.8], ["Al", 2.65, 4, 12, 2.71, 2.84, 16.2], ["Al", 2.65, 2, 11, 2.73, 2.82, 16.5], ["Al", 2.71, 4, 12, 2.72, 2.82, 15.8], ["Al", 3.98, 2, 12, 2.79, 2.86, 16.5], ["Al", "bulk", null, 12, 2.82, 2.82, 15.9]]}, "r²SCAN_other_forms": [{"repeat_in_coincidence_cells": 1, "boundary_energy_J_m2": 0.759, "excess_volume_A3_per_A2": 0.46}, {"repeat_in_coincidence_cells": 1, "boundary_energy_J_m2": 0.761, "excess_volume_A3_per_A2": 0.46}], "r²SCAN_structure": {"about": "The relaxed bicrystal, in Cartesian Å. One boundary lies at z = 15.18, and the other at about 0.", "cell": [[8.474, 0.0, 0.0], [0.0, 11.984, 0.0], [-3.688, -4.056, 30.369]], "atoms": ["Al 4.46 3.67 0.81", "Al 8.23 2.33 1.06", "Al 0.69 5.01 1.07", "Al 6.28 9.11 1.23", "Al 2.64 10.21 1.23", "Al 7.36 11.58 1.24", "Al 1.55 7.74 1.25", "Al 3.43 1.01 1.40", "Al 5.49 6.32 1.40", "Al 6.83 4.29 2.55", "Al 2.09 3.04 2.56", "Al 4.93 11.02 2.62", "Al 3.99 8.30 2.62", "Al 3.02 5.65 2.64", "Al 5.90 1.68 2.64", "Al 0.22 9.66 2.65", "Al 1.14 0.33 2.70", "Al 7.78 7.00 2.71", "Al 4.46 3.67 3.98", "Al -0.23 2.34 4.03", "Al 0.69 4.99 4.03", "Al 2.58 10.32 4.07", "Al 6.34 8.99 4.07", "Al 7.27 -0.33 4.08", "Al 1.65 7.65 4.08", "Al 3.52 1.02 4.11", "Al 5.41 6.31 4.11", "Al 2.12 3.01 5.44", "Al 6.82 4.32 5.44", "Al 3.05 5.65 5.47", "Al 5.88 1.67 5.47", "Al 4.93 10.98 5.47", "Al 4.00 8.32 5.48", "Al 0.23 9.65 5.48", "Al 1.17 0.33 5.49", "Al 7.77 6.99 5.49", "Al 4.47 3.67 6.86", "Al -0.23 2.34 6.87", "Al 0.70 4.99 6.87", "Al 7.30 -0.33 6.89", "Al 2.59 10.31 6.89", "Al 3.53 1.00 6.90", "Al 6.35 8.99 6.90", "Al 1.65 7.66 6.90", "Al 5.41 6.32 6.90", "Al 3.06 5.66 8.28", "Al 6.82 4.33 8.28", "Al 2.12 3.00 8.28", "Al 4.94 -1.00 8.29", "Al 5.89 1.67 8.29", "Al 1.18 0.33 8.30", "Al -0.70 6.99 8.31", "Al 0.23 9.65 8.32", "Al 4.00 8.32 8.32", "Al 0.71 4.99 9.69", "Al -1.17 -0.33 9.70", "Al -0.23 2.33 9.70", "Al 4.47 3.66 9.71", "Al 3.54 1.00 9.71", "Al 5.42 6.33 9.71", "Al 2.59 10.31 9.71", "Al 1.66 7.66 9.75", "Al 6.36 8.98 9.75", "Al 3.07 5.67 11.08", "Al 4.95 -1.02 11.08", "Al 6.82 4.33 11.10", "Al 1.20 0.33 11.11", "Al 2.13 2.99 11.12", "Al 5.89 1.66 11.12", "Al -0.69 6.99 11.16", "Al 0.23 9.65 11.16", "Al 4.01 8.32 11.21", "Al 0.69 4.98 12.48", "Al -1.14 -0.33 12.48", "Al -0.22 2.33 12.53", "Al 2.57 10.30 12.54", "Al 5.45 6.33 12.54", "Al 4.48 3.69 12.56", "Al 3.55 0.97 12.57", "Al 6.38 8.94 12.63", "Al 1.64 7.70 12.63", "Al 2.99 5.67 13.78", "Al 5.05 -1.01 13.79", "Al -1.55 4.25 13.94", "Al 1.12 0.40 13.95", "Al 5.84 1.78 13.96", "Al 2.19 2.88 13.96", "Al -0.69 6.97 14.11", "Al 0.24 9.66 14.13", "Al 4.02 8.31 14.37", "Al 2.89 -1.17 15.18", "Al 5.15 5.80 15.19", "Al -1.34 -0.17 15.19", "Al 0.91 4.83 15.19", "Al -0.20 2.31 16.00", "Al 3.57 3.64 16.25", "Al 4.49 0.96 16.25", "Al 1.62 8.85 16.40", "Al 6.45 7.75 16.42", "Al 5.37 -1.76 16.42", "Al 2.69 6.37 16.43", "Al 0.82 -0.35 16.58", "Al -1.25 4.95 16.59", "Al 2.16 1.68 17.74", "Al 5.90 2.92 17.74", "Al 0.26 6.93 17.80", "Al -0.67 -2.33 17.80", "Al 1.23 4.29 17.82", "Al 4.03 8.30 17.83", "Al -1.64 0.32 17.83", "Al 3.12 -1.03 17.89", "Al 4.95 5.64 17.89", "Al -0.20 2.30 19.16", "Al 3.57 3.63 19.21", "Al 4.49 0.98 19.21", "Al 1.68 8.96 19.25", "Al -2.08 7.63 19.25", "Al 5.46 -1.69 19.26", "Al 2.61 6.29 19.27", "Al 0.74 -0.35 19.29", "Al -1.14 4.95 19.30", "Al 2.15 1.65 20.62", "Al 5.92 2.96 20.62", "Al -0.67 -2.36 20.65", "Al -1.61 0.31 20.66", "Al 1.21 4.29 20.66", "Al 0.27 6.96 20.66", "Al 4.04 8.29 20.66", "Al 3.10 -1.03 20.67", "Al 4.97 5.63 20.68", "Al -0.20 2.30 22.04", "Al 4.50 0.98 22.06", "Al 3.57 3.63 22.06", "Al 1.68 8.95 22.07", "Al 5.45 -1.69 22.07", "Al 0.74 -0.36 22.08", "Al -2.08 7.62 22.08", "Al 2.63 6.29 22.09", "Al -1.14 4.96 22.09", "Al -2.55 2.97 23.46", "Al 2.16 1.64 23.47", "Al 4.04 8.29 23.48", "Al -1.61 0.30 23.47", "Al -0.67 -2.36 23.48", "Al 3.10 -1.03 23.48", "Al 1.21 4.30 23.49", "Al 0.28 6.95 23.50", "Al 4.98 5.63 23.51", "Al -0.19 2.30 24.87", "Al 1.69 -3.03 24.88", "Al 0.75 -0.36 24.89", "Al 3.57 3.64 24.89", "Al 4.52 0.97 24.89", "Al -2.07 7.62 24.90", "Al -3.02 -1.69 24.90", "Al -1.14 4.97 24.93", "Al 2.63 6.28 24.93", "Al -2.54 2.98 26.26", "Al 4.05 8.27 26.26", "Al 2.18 1.64 26.28", "Al -0.67 -2.37 26.29", "Al -1.61 0.30 26.30", "Al 3.11 -1.03 26.31", "Al 0.29 6.95 26.34", "Al 1.21 4.30 26.34", "Al 4.99 5.63 26.39", "Al -0.16 2.29 27.66", "Al 1.67 -3.02 27.67", "Al 0.75 -0.37 27.72", "Al -2.04 7.61 27.72", "Al 3.55 3.64 27.73", "Al -3.02 -1.73 27.75", "Al 4.52 0.99 27.75", "Al -1.11 5.00 27.81", "Al 2.62 6.25 27.82", "Al -2.44 2.97 28.97", "Al 3.97 -3.71 28.97", "Al 2.09 1.56 29.12", "Al -0.58 -2.29 29.13", "Al -1.66 0.18 29.14", "Al 3.17 -0.92 29.15", "Al 0.29 6.97 29.30", "Al 1.22 4.28 29.30", "Al -3.49 5.61 29.55", "Al -0.36 2.13 30.37", "Al 3.88 3.10 30.37", "Al -2.34 -3.88 30.37", "Al 1.89 -2.88 30.37"]}, "run_times": ["search for the boundary's low forms, on the learned potential NEP89 (in LAMMPS) and the learned potential PET-MAD, 2 runs: 1,815 to 1,887 s each on 16 vCPUs (AMD EPYC).", "r²SCAN relaxation of the bulk, in our DFT code (1 atoms): 8 s on 16 vCPUs (AMD EPYC).", "r²SCAN relaxation of one form of the boundary, with single points of it and of the perfect crystal, in our DFT code, 4 runs (182 to 197 atoms): 201 to 503 s each on 32 vCPUs (AMD EPYC 9755, Intel Xeon).", "r²SCAN single points of the bicrystal and the perfect crystal, in our DFT code (188 atoms): 427 s on 32 vCPUs (Intel Xeon).", "search for the weakest cut, on the learned potential PET-MAD (188 atoms): 206 s on 16 vCPUs (AMD EPYC).", "r²SCAN relaxation and single point of the cleaved cell, in our DFT code, 2 runs (188 atoms): 348 to 866 s each on 32 vCPUs (Intel Xeon).", "PBEsol relaxation of the bulk, in our DFT code (1 atoms): 8 s on 16 vCPUs (AMD EPYC).", "PBEsol single points of the bicrystal and the perfect crystal, in our DFT code (188 atoms): 23 s on one H100.", "PBEsol single point of the cleaved cell, in our DFT code (188 atoms): 22 s on one H100.", "RPBE relaxation of the bulk, in our DFT code (1 atoms): 9 s on 16 vCPUs (AMD EPYC).", "RPBE single points of the bicrystal and the perfect crystal, in our DFT code (188 atoms): 24 s on one H100.", "RPBE single point of the cleaved cell, in our DFT code (188 atoms): 25 s on one H100.", "r²SCAN single points of the bicrystal and the perfect crystal, in our DFT code, 2 runs (197 atoms): 31 to 33 s each on one H100.", "search for the perfect crystal's weakest flat cut, on the learned potential PET-MAD (10 atoms): 23 s on 8 vCPUs (AMD EPYC).", "r²SCAN relaxation and single point of the cleaved cell, in our DFT code (10 atoms): 97 s on 8 vCPUs (Intel Xeon)."]}